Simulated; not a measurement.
{"formula": "Ca2Mg2Cu3", "space_group": "C2/m", "property": "optical response and colour of a metal", "method": {"name": "r²SCAN", "program": "dft", "known_error": "In our tests on 21 metals, its reflectance near 633 nm missed the measured one by 4 percentage points in the median, but by 19 to 28 in copper, TiN and AuAl₂, and in an earlier test by 38 in VN."}, "notes": ["The spectrum is that of independent particles, without local fields or spin–orbit coupling. The free electrons' damping isn't calculated, but taken as 0.1 eV. The transitions between bands are smeared by 0.1 eV, and their lifetimes, which would smooth peaks and dips, are left out.", "A reflectance is a flat surface's at normal incidence, and the colour is that of its mirror reflection in daylight. They and ε are means over polarisations. The film is free-standing and has that mean ε, and the sunlight is AM1.5G. The sphere is far smaller than the wavelength, and a value for a range is a mean over photon energy.", "r²SCAN puts the filled d bands of Cu too high, so any transitions from them begin too low, in a true metal by some tenths of an eV.", "The lowest plasmon is taken as the first energy at which ε₁ rises through zero with an ε₂ under 2, or under 5 if that zero is sharp. The strongest peak of energy loss can lie far higher. Over 8 eV ε₁ often grazes zero, so the plasmon can be many eV wide, and another zero could have counted. Its energy hasn't been tested against measurement."], "structure": {"cell": {"a": 15.829, "b": 4.283, "c": 11.951, "beta": 131.02}, "sites": [["Ca", "4i", 0.0496, 0, 0.3661], ["Ca", "4i", 0.3113, 0, 0.2492], ["Mg", "4i", 0.3303, 0, 0.7133], ["Mg", "4i", 0.4114, 0, 0.0326], ["Cu", "4i", 0.0727, 0, 0.1291], ["Cu", "4i", 0.1977, 0, 0.9382], ["Cu", "4i", 0.2608, 0, 0.4479]], "relaxed_in": "r²SCAN", "starting_structure": "a calculated one from the Alexandria database"}, "values": {"unscreened_plasma_energy_of_free_electrons_eV": 4.46, "least_unscreened_plasma_energy_over_polarisations_eV": 3.6, "polarisation_of_plasmon_and_onset": "in the direction in which the crystal conducts best", "lowest_plasmon_eV": 10.29, "interband_onset_eV": null, "reflectance_percent": {"450 nm": 58, "550 nm": 73, "633 nm": 77, "650 nm": 77}, "permittivity_at_633_nm": {"ε1": -12, "ε2": 7.4}, "interband_ε2": {"0.5 eV": 114, "0.75 eV": 53, "1 eV": 29, "1.25 eV": 17, "1.5 eV": 11, "2 eV": 7.0, "3 eV": 5.3, "5 eV": 3.2}, "plasmonic_quality_−ε1/ε2_at_633_nm": 1.6, "colour_CIELAB": {"L*": 88, "a*": -1, "b*": 12, "C*": 12}, "sunlight_absorbed_by_an_opaque_piece_percent": 23, "daylight_through_a_10_nm_film_percent": 47, "width_of_hyperbolic_range_eV": 0.0, "absorption_of_a_small_sphere_in_water_um2_per_um3": {"400 to 700 nm": 34, "700 to 1350 nm": 3.1}, "mean_interband_ε2_from_800_to_2500_nm": 38}, "ground_state": {"method": "r²SCAN", "program": "dft", "energy_above_hull_meV_per_atom": 72, "magnetic_order": "none"}, "notes_on_the_results": {"notes": ["The free electrons' plasma energy is 4.46 eV (5.2 along b, 4.5 nearly perpendicular to the ab plane and 3.6 at 8° from a). The plasmon is given for light polarised in the direction in which the crystal conducts best. With the transitions between bands, the lowest plasmon lies at 10.29 eV, where that polarisation's ε₁ rises through zero and ε₂, with the free electrons' part, is 0.65.", "For light polarised in the direction in which the crystal conducts best, the ε₂ of the transitions between bands is already over 1 at 0.3 eV, the lowest energy that is looked at, so no onset is given. A clear window, in which it stays under 1 just above the plasmon, is looked for only where the plasmon lies under 5 eV.", "At 633 nm, by axis, ε is −15 + 4.9i along b, −11 + 8.2i at 15° from c and −11 + 9.0i at 26° from a. Depending on the polarisation, the reflectance runs from 70 to 85%, a contrast of 15 points.", "The absorption of a small sphere of it in water has no strong, clear peak between 0.5 and 5 eV, but rises to 129 μm² per μm³ by 5 eV. The sphere's plasmon needs ε₁ near −3.5 and a small ε₂."]}, "run_times": {"this_property": ["r²SCAN single point with independent-particle optics (14 atoms, 240 k-points, 206 bands, k·p interpolation between the k-points): 60 s on 16 vCPUs (AMD EPYC)."]}}